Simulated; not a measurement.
{"formula": "Cu2IrIn", "space_group": "P4/mmm", "property": "Bader charges", "method": {"name": "r²SCAN, with Bader's analysis of the density", "program": "our DFT code", "known_error": "In our tests on over 100 crystals, our DFT code's and VASP's mean charges of an element differed by 0.01 e in the median, and by about 0.3 e at most, in perchlorates, where our DFT code's match a calculation with all the electrons."}, "notes": ["A Bader charge is not an oxidation state: in a salt it's usually smaller, and in an alloy it also counts how the atoms share the space.", "Our own script averages the atoms' charges, and gives any maximum of the density on a bond between two like atoms of a non-metal or metalloid to those atoms.", "Electrons between the atoms, as in an electride, count as an atom's unless the density has a maximum there.", "The values leave out spin–orbit coupling."], "structure": {"cell": {"a": 3.846, "c": 3.864}, "sites": [["Cu", "2e", 0, 0.5, 0.5], ["Ir", "1a", 0, 0, 0], ["In", "1c", 0.5, 0.5, 0]], "relaxed_in": "r²SCAN", "starting_structure": "a calculated one from the Alexandria database"}, "values": {"mean_charges_e": {"Cu": 0.07, "Ir": -0.85, "In": 0.7}, "mean_basin_volumes_Å3": {"Cu": 11.9, "Ir": 19.2, "In": 14.2}}, "ground_state": {"method": "r²SCAN", "program": "our DFT code", "energy_above_hull_meV_per_atom": 56, "magnetic_order": "none"}, "run_times": {"this_property": ["Our DFT code, r²SCAN single point with Bader charges (4 atoms, 3,456 k-points): 20 s on 4 vCPUs (AMD EPYC)."]}}